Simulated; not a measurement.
{"formula": "TlCr(PO4)2", "space_group": "R-3", "property": "relaxed structure and formation energy", "method": {"name": "r²SCAN+U (U = 1 eV on Cr)", "program": "our DFT code", "known_error": "On oxides and halides with a U in our tests, it missed measured formation enthalpies by 0.03 eV per atom and volumes by 1% on average. Its competing phases and elements may have used any of our builds. Put on one zero, their energies agreed within 0.13 meV per atom in nine of ten, but about one magnetic run in fifty ended in another state."}, "notes": ["A learned potential took the relaxation's first steps, and DFT finished it. No distortion of lower symmetry was looked for, except any that an order of spins or orbitals brings, so the crystal may be unstable against one.", "The values with spin–orbit coupling rest on a further run, with no atom moved and the spins started along c. All the others leave it out. In our tests on six compounds, our DFT code and VASP differed by 0.01 eV per atom on average in the coupling's effect on the formation energy.", "The hull is built from a list of measured and predicted phases of these elements, in the same method. Most of those were relaxed by a learned potential and then loosely by DFT, which in a few left the potential's cell as it was.", "The energies of the metals with a U, and of O₂, F₂ and Cl₂, each have a shift that is fitted to measured formation enthalpies.", "The states at the Fermi level are averaged over about 0.1 eV.", "A label such as O1 counts that element's sites, in the structure's order.", "The formation energy is relative to hcp Tl, Cr's fitted energy, black P (measured enthalpies usually start from red P or else from white P, which lies higher) and O₂'s fitted energy.", "Our list of phases has no other structure of this formula, so none was compared.", "r²SCAN+U can choose the wrong magnetic order, or give one to a crystal that really has none."], "caution": "Some of these results are doubtful; see the notes after them.", "structure": {"cell": {"a": 4.727, "c": 22.874}, "sites": [["Tl", "3a", 0, 0, 0], ["Cr", "3b", 0, 0, 0.5], ["P", "6c", 0, 0, 0.2368], ["O", "6c", 0, 0, 0.3038], ["O", "18f", 0.0091, 0.3762, 0.882]], "relaxed_in": "r²SCAN+U (U = 1 eV on Cr)", "before_relaxation": {"source": "a calculated one from the Alexandria database", "space_group": "R-3", "cell": {"a": 4.832, "c": 24.572}, "sites": [["Tl", "3a", 0, 0, 0], ["Cr", "3b", 0, 0, 0.5], ["P", "6c", 0, 0, 0.233], ["O", "6c", 0, 0, 0.2959], ["O", "18f", 0.0113, 0.3841, 0.8795]]}}, "values": {"formation_energy_eV_per_atom": -2.048, "energy_above_hull_meV_per_atom": 119, "band_gap_eV": 0.0, "states_at_fermi_level_per_eV_per_atom": 0.29, "unenhanced_sommerfeld_coefficient_mJ_per_K2_per_mol_of_atoms": 0.69, "density_g_per_cm3": 5.02, "volume_Å3_per_atom": 12.29, "magnetic_order": "ferromagnetic", "kind_of_order_is_decided_in_this_method": true, "net_moment_μB_per_formula_unit": 1.0, "formation_energy_with_spin_orbit_eV_per_atom": -2.032, "band_gap_with_spin_orbit_eV": 0.0, "states_at_fermi_level_with_spin_orbit_per_eV_per_atom": 0.3, "dimensions_of_bonding": 3, "is_polar": false, "nearest_neighbours_Å": {"P–O": 1.53, "Cr–O": 1.89, "Tl–O": 2.81}, "neighbours": {"Tl": "12 O (6 at 2.81 and 6 at 3.22 Å)", "Cr": "6 O at 1.89 Å [CrO₆ octahedron]", "P": "4 O (1 at 1.53 and 3 at 1.54 Å)", "O1": "1 P at 1.53 Å and 3 Tl at 2.81 Å", "O2": "1 P at 1.54 Å, 1 Cr at 1.89 Å (P–O–Cr 134°) and 1 Tl at 3.22 Å"}, "shortest_distances_of_other_pairs_Å": {"Tl–P": 3.51}, "lowest_mixture_of_other_formulas": [{"formula": "CrPO4", "space_group": "Imma", "share_of_atoms": 0.5, "formation_energy_eV_per_atom": -2.47, "structure_is_from": "the Materials Project"}, {"formula": "TlPO4", "space_group": "Cmcm", "share_of_atoms": 0.5, "formation_energy_eV_per_atom": -1.863, "structure_is_from": "the Materials Project"}], "energy_above_that_mixture_meV_per_atom": 119}, "notes_on_the_results": {"notes": ["Through its 12 O, Tl shares edges with 6 Tl and 6 P, and corners with 6 Cr. Through its 6 O, Cr shares corners with 6 Tl and 6 P. Through its 4 O, P shares edges with 3 Tl, and corners with 3 Cr.", "Occupations of the d shells' natural orbitals, out of 1 for each spin, with U = 1 eV on Cr: Cr, majority 0.93 × 2, 0.43, 0.37 × 2 and minority 0.31 × 2, 0.20, 0.13 × 2.", "The electrons with a U may settle in several states, and this is the lowest that a search found in this cell.", "The crystal comes out as a metal with its U, which suits insulators: a U favours moments, and an order of charges or orbitals that would open a gap can be missed."]}, "run_times": {"relaxation_and_ground_state": ["The learned potential PET-OMat, first guess at the structure, which DFT may not use (12 atoms): 9 s on 4 vCPUs (AMD EPYC).", "Our DFT code, r²SCAN+U single point, 17 runs (12 atoms): from 9 s (196 k-points, light settings) to 61 s (64 k-points, spin-polarised) on 4 vCPUs (Intel Xeon), summing to 9.1 min.", "Our DFT code, r²SCAN+U single point, 14 runs (spin-polarised, light settings): from 9 s (12 atoms, 256 k-points) to 30 s (24 atoms, 100 k-points) on 16 vCPUs, summing to 3.6 min.", "Our DFT code, r²SCAN+U search for the lowest filling of the orbitals, 2 runs (12 atoms, 25 k-points, spin-polarised, light settings): 17 to 70 s each on 4 vCPUs (Intel Xeon).", "Our DFT code, r²SCAN+U relaxation, 11 runs: from 8 s (12 atoms, 256 k-points, 2 steps) to 3.0 min (24 atoms, 324 k-points, spin-polarised, 2 steps) on 16 vCPUs (Intel Xeon), summing to 10 min.", "Our DFT code, r²SCAN+U single point with band energies, 2 runs (12 atoms, 648 k-points, spin-polarised): 18 s (bands at 48 k-points) and 28 s (bands at 244 k-points) on 16 vCPUs (Intel Xeon).", "Our DFT code, r²SCAN+U single point with density of states (12 atoms, 108 k-points, 864-point k-mesh for the density of states, spin-polarised): 11 s on 16 vCPUs (Intel Xeon).", "Our DFT code, r²SCAN+U+SOC single point with density of states (12 atoms, 108 k-points, 864-point k-mesh for the density of states): 39 s on 16 vCPUs (Intel Xeon).", "Together these used 4.8 vCPU-hours."]}}